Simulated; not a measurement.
{"formula": "Ag4Zn8Al", "space_group": "Pmm2", "property": "relaxed structure and formation energy", "method": {"name": "r²SCAN", "program": "dft", "known_error": "On alloys and other crystals with few anions or none in our tests, it missed measured formation enthalpies by 0.05 eV per atom and volumes by 1.5% on average. Its competing phases and elements may have used any of our builds. Put on one zero, their energies agreed within 0.13 meV per atom in nine of ten, but about one magnetic run in fifty ended in another state."}, "notes": ["A learned potential took the relaxation's first steps, and DFT finished it. No distortion of lower symmetry was looked for, except any that an order of spins or orbitals brings, so the crystal may be unstable against one.", "The hull is built from a list of measured and predicted phases of these elements, in the same method. Most of those were relaxed by a learned potential and then loosely by DFT, which in a few left the potential's cell as it was.", "In our tests the cohesive energies of 22 transition metals missed by 0.4 eV per atom on average, and a compound carries its elements' errors in proportion.", "The states at the Fermi level are averaged over about 0.1 eV.", "A label such as Ag1 counts that element's sites, in the structure's order.", "The formation energy is relative to fcc Ag, hcp Zn and fcc Al.", "Our list of phases has no other structure of this formula, so none was compared."], "values": {"formation_energy_eV_per_atom": 0.009, "energy_above_hull_meV_per_atom": 54, "cohesive_energy_eV_per_atom": 2.06, "band_gap_eV": 0.0, "states_at_fermi_level_per_eV_per_atom": 0.23, "unenhanced_sommerfeld_coefficient_mJ_per_K2_per_mol_of_atoms": 0.55, "density_g_per_cm3": 7.96, "volume_Å3_per_atom": 15.75, "magnetic_order": "none", "dimensions_of_bonding": 3, "is_polar": true, "nearest_neighbours_Å": {"Zn–Al": 2.58, "Zn–Zn": 2.62, "Ag–Zn": 2.71, "Ag–Ag": 2.78}, "neighbours": {"Ag1 and Ag2": "10 Zn at 2.71 to 2.85 Å and 2 Ag at 2.78 Å [anticuboctahedron]", "Ag3": "10 Zn at 2.72 to 2.80 Å and 2 Ag at 2.78 Å [anticuboctahedron]", "Ag4": "2 Ag at 2.78 Å, 6 Zn (4 at 2.87 and 2 at 3.07 Å) and 4 Al at 2.89 Å", "Zn1 and Zn8": "8 Zn at 2.68 to 2.91 Å and 4 Ag at 2.73 to 2.80 Å [anticuboctahedron]", "Zn2": "1 Al at 2.58 Å, 4 Zn (2 at 2.62 and 2 at 2.78 Å) and 6 Ag (2 at 2.74 and 4 at 2.87 Å)", "Zn3": "6 Zn (2 at 2.62, 2 at 2.78 and 2 at 2.91 Å) and 6 Ag (4 at 2.72 and 2 at 3.07 Å) [anticuboctahedron]", "Zn4": "8 Zn (4 at 2.67, 2 at 2.78 and 2 at 2.94 Å) and 2 Ag at 2.76 Å", "Zn5 and Zn7": "6 Zn at 2.69 to 2.94 Å and 6 Ag at 2.71 to 2.85 Å [anticuboctahedron]", "Zn6": "2 Al at 2.61 Å, 6 Zn (4 at 2.67 and 2 at 2.78 Å) and 2 Ag at 2.81 Å", "Al": "3 Zn (1 at 2.58 and 2 at 2.61 Å), 2 Al at 2.78 Å and 4 Ag at 2.89 Å"}, "lowest_mixture_of_other_formulas": [{"formula": "AgZn2", "space_group": "Fd-3m", "share_of_atoms": 0.923, "formation_energy_eV_per_atom": -0.048, "structure_is_by_analogy": true}, {"formula": "Al", "share_of_atoms": 0.077}], "energy_above_that_mixture_meV_per_atom": 54}, "structure": {"cell": {"a": 2.775, "b": 4.33, "c": 17.035}, "sites": [["Ag", "1a", 0, 0, 0], ["Ag", "1b", 0, 0.5, 0.1961], ["Ag", "1c", 0.5, 0, 0.4367], ["Ag", "1d", 0.5, 0.5, 0.6497], ["Zn", "1a", 0, 0, 0.2939], ["Zn", "1a", 0, 0, 0.5753], ["Zn", "1b", 0, 0.5, 0.4888], ["Zn", "1b", 0, 0.5, 0.8995], ["Zn", "1c", 0.5, 0, 0.1458], ["Zn", "1c", 0.5, 0, 0.8567], ["Zn", "1d", 0.5, 0.5, 0.0517], ["Zn", "1d", 0.5, 0.5, 0.3388], ["Al", "1a", 0, 0, 0.7268]], "relaxed_in": "r²SCAN", "before_relaxation": {"source": "a calculated one from the Alexandria database", "space_group": "Pmm2", "cell": {"a": 2.808, "b": 4.413, "c": 17.208}, "sites": [["Ag", "1a", 0, 0, 0], ["Ag", "1b", 0, 0.5, 0.1968], ["Ag", "1c", 0.5, 0, 0.4385], ["Ag", "1d", 0.5, 0.5, 0.6543], ["Zn", "1a", 0, 0, 0.2953], ["Zn", "1a", 0, 0, 0.5774], ["Zn", "1b", 0, 0.5, 0.4909], ["Zn", "1b", 0, 0.5, 0.899], ["Zn", "1c", 0.5, 0, 0.1463], ["Zn", "1c", 0.5, 0, 0.8572], ["Zn", "1d", 0.5, 0.5, 0.0521], ["Zn", "1d", 0.5, 0.5, 0.34], ["Al", "1a", 0, 0, 0.7279]]}}, "notes_on_the_results": {"notes": ["No lower state came from starting with parallel spins."]}, "run_times": {"relaxation_and_ground_state": ["The learned potential PET-MAD, first guess at the structure, which DFT may not use (13 atoms): 15 s on 4 vCPUs (AMD EPYC).", "r²SCAN single point, 4 runs (13 atoms): from 22 s (176 k-points, light settings) to 42 s (176 k-points, spin-polarised, light settings) on 4 vCPUs (Intel Xeon), summing to 2.2 min.", "r²SCAN single point (13 atoms, 416 k-points): 29 s on 16 vCPUs (Intel Xeon).", "r²SCAN relaxation, 2 runs (13 atoms, 4 steps): 23 s (196 k-points) and 41 s (416 k-points) on 16 vCPUs (Intel Xeon).", "r²SCAN single point with band energies (13 atoms, 224 k-points, bands at 216 k-points): 34 s on 16 vCPUs (AMD EPYC).", "Together these used 44 vCPU-minutes."]}}